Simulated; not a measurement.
{"series": "Single impacts of Cl at 5 eV on a rearranged form of amorphous Si₃N₄ with F and NH, along the normal", "what_changes": "the aim", "about": "These values are gathered from the members' own records, and the series may have further members that aren't given here. A pair of members is compared in the methods that have both. The methods disagree on it if two put it in opposite orders, each by more than any stated margin, and it's otherwise too close to tell if one is within that margin. Signs are counted likewise. A percentage is null where the mean size is within the margin. Agreement between methods doesn't show that they're right.", "quantities": [{"quantity": "the share of its energy that the projectile takes away, in %", "methods_and_checks": ["Each value is from one trajectory of a neutral atom into a slab at rest, by Born–Oppenheimer dynamics in VASP in the functional that is named. It hasn't been checked against measurements. The periodic cells are small, which can change what leaves and the damage. Such cells were tested against much larger ones with Ar, on a learned potential. Where either cell lost an atom off its top, both lost as many in about 70%. The counts of broken bonds differed by 28% of their mean. Bonds are judged by distance."], "members": [{"member": "a point 0.1 Å from the highest Si atom", "note": "In r²SCAN: The Cl is reflected, and keeps 0.20 eV (4.0% of its energy). Nothing else leaves within 427 fs. No bond is left broken or new. Its own record lists a doubt.", "r²SCAN": 4.0}, {"member": "point 1 of an evenly scattered sequence", "note": "In r²SCAN: The Cl is reflected, but lacks 0.11 eV along the normal to get away, and so would fall back and probably bond, which wasn't followed. Nothing else leaves within 453 fs. No bond is left broken or new. Its own record lists a doubt.", "r²SCAN": 0.0}]}, {"quantity": "the projectile's greatest depth beneath the host's highest atom, in Å", "methods_and_checks": ["Each value is from one trajectory of a neutral atom into a slab at rest, by Born–Oppenheimer dynamics in VASP in the functional that is named. It hasn't been checked against measurements."], "members": [{"member": "a point 0.1 Å from the highest Si atom", "note": "Its own record lists a doubt.", "r²SCAN": -0.73}, {"member": "point 1 of an evenly scattered sequence", "note": "Its own record lists a doubt.", "r²SCAN": -0.27}]}, {"quantity": "the greatest kinetic energy of any of the slab's atoms, in eV", "methods_and_checks": ["Each value is from one trajectory of a neutral atom into a slab at rest, by Born–Oppenheimer dynamics in VASP in the functional that is named. It hasn't been checked against measurements."], "members": [{"member": "a point 0.1 Å from the highest Si atom", "note": "Its own record lists a doubt.", "r²SCAN": 2.32}, {"member": "point 1 of an evenly scattered sequence", "note": "Its own record lists a doubt.", "r²SCAN": 1.06}]}, {"quantity": "the potential energy at the step with the greatest force on the projectile, in eV", "methods_and_checks": ["Single points in VASP on structures from one r²SCAN trajectory for each member, counted from the slab at rest and the projectile far away. All the methods share those structures, and what an impact leaves is partly chance, so their agreement doesn't make a jump between members a trend. No such energy has been checked against a measurement."], "members": [{"member": "a point 0.1 Å from the highest Si atom", "note": "Its own record lists a doubt.", "r²SCAN": 1.72, "r²SCAN+rVV10": 1.62, "PBEsol": 1.45, "RPBE": 1.97}, {"member": "point 1 of an evenly scattered sequence", "note": "Its own record lists a doubt.", "r²SCAN": 1.18, "r²SCAN+rVV10": 1.05, "PBEsol": 0.79, "RPBE": 1.49}], "agreement": {"margin": 0.2, "all methods": {"on_each_member's_sign": {"agree": 2, "disagree": 0}, "on_each_pair's_order": {"agree": 1, "disagree": 0}}, "r²SCAN+rVV10 against r²SCAN": {"on_each_member's_sign": {"agree": 2, "disagree": 0}, "on_each_pair's_order": {"agree": 1, "disagree": 0}, "mean_difference": -0.115, "mean_absolute_difference_as_percent_of_the_mean_size": 7.9, "mean_absolute_difference_in_changes_between_members_as_percent_of_their_mean_size": 5.6}, "PBEsol against r²SCAN": {"on_each_member's_sign": {"agree": 2, "disagree": 0}, "on_each_pair's_order": {"agree": 1, "disagree": 0}, "mean_difference": -0.33, "mean_absolute_difference_as_percent_of_the_mean_size": 22.8, "mean_absolute_difference_in_changes_between_members_as_percent_of_their_mean_size": 22.2}, "RPBE against r²SCAN": {"on_each_member's_sign": {"agree": 2, "disagree": 0}, "on_each_pair's_order": {"agree": 1, "disagree": 0}, "mean_difference": 0.28, "mean_absolute_difference_as_percent_of_the_mean_size": 19.3, "mean_absolute_difference_in_changes_between_members_as_percent_of_their_mean_size": 11.1}}}]}